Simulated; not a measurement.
{"formula": "Cu2ScInO4", "space_group": "P-3m1", "property": "point defect", "of": {"defect": "Mg on In's site"}, "method": {"name": "HSE06 supercell at one k-point, with the atoms held where r²SCAN left them after a search in PBEsol, and corrected for its size", "program": "VASP 6.6.1, with our DFT code for the band gap and the permittivities, and pydefect 0.10.1 for the correction"}, "notes": ["Charges from +1 to −1 were calculated, in a supercell of 72 atoms whose images lie 9.8 Å apart. There, at one mean-value k-point, away from Γ, VASP relaxed eight defect structures with PBEsol, and then, with r²SCAN, the best at each charge that the defect held. A relaxation stops, often at its first step in the second functional, once it is predicted to gain under 4 meV more in the first or 8 meV in the second, and that gain is counted. One that runs out of steps may have up to 50 meV left. The size correction (after Kumagai and Oba) uses a static permittivity of 7.3 to 12.2 by axis.", "Only the nearest neighbours are listed, so longer bonds may be left out.", "The remaining notes are on the crystal's structure and ground state.", "r²SCAN binds monovalent Cu in oxides too weakly against divalent Cu and the metal, by about 0.1 eV for each Cu atom in our test against measurement. So it makes Cu₂O unstable against CuO and Cu, though the real one is stable.", "r²SCAN puts Cu's and Ag's filled d levels too high, so such a compound's gap is typically 0.8 to 1.5 eV too narrow, and can close."], "caution": "Some of these results are doubtful; see the notes after them.", "values": {"host_band_gap_eV": 2.11, "stable_charges": [0, -1], "transition_levels": [{"charges": "0/-1", "above_valence_band_eV": null, "below_conduction_band_eV": null}]}, "structure": {"cell": {"a": 3.26, "c": 11.46}, "sites": [["Cu", "2d", "1/3", "2/3", 0.2455], ["Sc", "1a", 0, 0, 0], ["In", "1b", 0, 0, 0.5], ["O", "2d", "1/3", "2/3", 0.0871], ["O", "2d", "1/3", "2/3", 0.4056]], "relaxed_in": "r²SCAN", "starting_structure": "a calculated one from the Open Quantum Materials Database"}, "ground_state": {"method": "r²SCAN", "program": "our DFT code", "energy_above_hull_meV_per_atom": 19, "magnetic_order": "none"}, "notes_on_the_results": {"notes": ["VASP then ran HSE06 on two of the defect's structures and on the perfect cell, with the atoms held. Those are the states that were stable in r²SCAN or might become so, and the hybrid hasn't tested any other charge. The valence-band top is the perfect cell's highest level, moved by r²SCAN's step from its k-point to the true top, and the gap of 2.1 eV is HSE06's by our DFT code.", "A carrier is widely spread in the hybrid. In so small a cell its exchange with itself and the size correction then make its level too deep, so that isn't settled. In our tests such acceptors came out 0.15 to 0.35 eV deeper than measured.", "As the Fermi level rises through the gap, the defect's charge goes from 0 to −1. (0/−1) isn't settled, and came out 0.31 eV above the valence-band top and 1.80 eV below the conduction-band bottom. No positive state was found to be stable in the gap.", "Counting from the valence-band top, the study from r²SCAN's energies, in the same gap, has (0/−1) not settled.", "At a charge of −1, it has 6 O at 2.11 Å, where In had 6 O at 2.17 Å. At a charge of 0, with one unpaired electron and 51% of the atoms' spin on five Cu, it has 6 O at 2.10 Å, where In had 6 O at 2.17 Å.", "At a charge of 0 a carrier has a wide orbital, which in so small a cell gains up to 0.14 eV too much by exchange with itself, so it may be bound that much less."], "on_the_method": {"known_error": "Only two deep acceptors' levels were checked, which were 0.06 and 0.13 eV deeper than measured."}}, "run_times": {"this_property": ["Our DFT code, r²SCAN single point (8 atoms, 98 k-points): 5 s on 4 vCPUs (Intel Xeon).", "Our DFT code, HSE06 single point with band energies (8 atoms, 192 k-points, bands at 4 k-points): 53 s on 16 vCPUs (Intel Xeon).", "Our DFT code, r²SCAN single point with band energies (8 atoms, 225 k-points, bands at 4 k-points): 4 s on 4 vCPUs (Intel Xeon).", "Our DFT code, r²SCAN DFPT Γ-point phonons, permittivity and Born charges with their ground state (8 atoms, 192 k-points, further k-points of its own for the field's response): 23 s on 16 vCPUs (AMD EPYC).", "pydefect, finite-size charge corrections, 9 runs: 2 to 3 s each on 4 vCPUs, summing to 19 s.", "Its runs, timed or not, include those on the perfect crystal, and the semilocal search for the defect's structures."]}}